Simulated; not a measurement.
{"subject": "Diffusion of Th along the coincidence interface of Ir(111) with β-Si3N4(0001)", "series": ["Solutes and the host's own atoms diffusing along the coincidence interface of Ir(111) with β-Si3N4(0001), in which the moving element changes", "Diffusion of Th along interfaces of Ir (fcc), in which the liner or cap changes"], "method": "Plane-wave PAW r²SCAN, at a cutoff of 570 eV, with no spin–orbit coupling, zero-point energy, tunnelling or entropy. The periodic cell has 293 sites and one defect, 13.6 Å from its images. Its size is fixed, as are the atoms at its second interface, 10.9 Å away through the Ir and 12.0 Å on the other side. The perfect crystal's cell has 108 sites, and meshes that are about as dense. A learned potential proposed the defect's forms and the hops between them, some of several atoms at once, from 4.4 Å into the Ir, where heights are negative, to 1.0 Å beyond the interface. The guest wasn't tried on the sites of the Si3N4 or inside that, where it may lie lower. An optimiser of ours then relaxed on r²SCAN's forces the forms that might be lowest, and the forms and saddles of the lowest routes, aiming at 0.03 eV/Å, on 2 k-points and with a Gaussian smearing of 0.25 eV. Those runs had no spin. It passed by those of the host's hops that the potential, corrected by the case's DFT results, put about 0.3 eV or more under their route's top. For some lesser hop it found only a path that stays under the route's top, and no saddle. Hops in which atoms pass from site to site in a ring round the cell were left out. Each relaxed hop was traced from end to end, in steps that move no atom by more than about 1 Å, so a short one may have no points but its ends and its top. No frequencies were calculated. Each energy is a single point on 16 k-points, with a search for lower electronic states, extrapolated from a smearing of 0.15 eV. There the program solves a few k-points and interpolates to the rest, and the search's trials take a coarser mesh. The other methods are such single points on r²SCAN's deciding structures, on 16 k-points, scaled to their own volume of Ir: PBEsol (480 eV, lengths × 0.9959) and RPBE (480 eV, lengths × 1.011). Lengths, charges and moments are r²SCAN's. A route is a chain of hops that carries Th on without end, at least partly along the named direction, and its migration barrier is its highest point over that defect's lowest form. A guest and its vacancy or extra atom travel together, within about half the cell's width, so routes on which they part are left out. Each activation energy counts from the lowest state in its own cell, so where the interface binds the mover it can have a higher one than the crystal and still carry more. An activation energy adds the cost of forming that defect from the lowest state of Th in the same cell, with the host's atoms taken from or given to the perfect crystal.", "known_errors": "In random cases without a gap, a second search, twice as hard and on another potential, changed the easiest direction's value by 0.03 eV on average (2% of the mean value), and by over 0.1 eV in 4 of 32, and the other direction's by 0.02 eV on average (1% of the mean value), and by over 0.1 eV in 3 of 32. In tests, mostly of metals' grain boundaries, a new search in a cell of about twice the area changed the easiest direction's value by 0.15 eV on average (8% of the mean value), and by over 0.1 eV in 7 of 12, and the other direction's by 0.13 eV on average (6% of the mean value), and by over 0.1 eV in 3 of 11. One ordered boundary or interface at 0 K isn't a real one, which is more disordered and has many routes.", "lab_check": "This sort missed its lab check, of activation energies along wires' interfaces. Differences between liners or caps were off by 0.39 eV, or 128% of their measured size. Real liners and caps are often amorphous, and ours are crystals.", "clean_interface": {"method": "r²SCAN", "surface_cells_of_wire_and_partner": [25, 3], "angle_between_their_shortest_lattice_vectors_deg": 30.0, "wire_strain_percent": 0, "partner_principal_strains_percent": [3.2, 3.2], "wire_thickness_A": 10.9, "partner_thickness_A": 12.0, "wire_atoms_in_a_full_layer": 25, "wire_atoms_added_at_the_interface": 0, "wires_outer_layers": [{"atoms": 25, "spacing_from_the_partners_first_layer_A": 2.03}], "pairs_across_the_interface": {"Ir-N": {"shortest_A": 2.04, "within_2.54_A": {"pairs_per_nm2": 9.4, "mean_A": 2.15}}, "Ir-Si": {"shortest_A": 2.26, "within_3.02_A": {"pairs_per_nm2": 13.7, "mean_A": 2.55}}}, "work_of_parting_one_layer_within_the_wire_J_m2": 4.24, "found_by": "learned potentials' searches over translations and the number of the wire's atoms, with the lowest forms relaxed in r²SCAN. The orientation and termination were chosen, and the interface was kept sharp."}, "doubts": ["Some of these results are doubtful; see the notes after them."], "in_the_perfect_crystal": [{"defect": "Th on a site", "searched": {"PET-MAD": {"starts": 5, "forms": 1}, "r²SCAN": {"forms": 1}}, "forms": [{"form": "A", "Th": {"neighbours_A": {"Ir": [2.81, 2.81, 2.81, 2.81, 2.81, 2.81, 2.81, 2.81, 2.81, 2.81, 2.81, 2.81]}, "next_atom_beyond_those_A": 3.84, "Voronoi_volume_A3": 15.7, "from_the_nearest_Ir_site_A": 0.0, "Bader_charge_e": 1.69}, "over_the_lowest_form_eV": {"r²SCAN": 0.0}}], "lowest_form_over_the_lowest_state_of_Th_here_eV": {"r²SCAN": 0.0, "PBEsol": 0.0, "RPBE": 0.0}}, {"defect": "Th in place of Ir, with one Ir vacancy", "searched": {"PET-MAD": {"starts": 20, "forms": 4, "paths": 8}, "r²SCAN": {"forms": 2, "paths": 2}}, "forms": [{"form": "A", "Th": {"neighbours_A": {"Ir": [2.68, 2.68, 2.69, 2.69, 2.84, 2.85, 3.01, 3.01, 3.01, 3.01, 3.19, 3.48, 3.48]}, "next_atom_beyond_those_A": 3.87, "Voronoi_volume_A3": 18.1, "from_the_nearest_Ir_site_A": 0.49, "Bader_charge_e": 1.76}, "emptiest_Ir_site_before_it_was_emptied": {"neighbours_A": {"Ir": [2.72, 2.72, 2.72, 2.72, 2.72, 2.72, 2.72, 2.72, 2.72, 2.72, 2.72, 2.72]}, "next_atom_beyond_those_A": 3.84, "Voronoi_volume_A3": 14.2}, "nearest_atom_to_that_site_now_A": 2.23, "Th_to_that_A": 2.23, "over_the_lowest_form_eV": {"r²SCAN": 0.0}}, {"form": "B", "Th": {"neighbours_A": {"Ir": [2.81, 2.81, 2.81, 2.81, 2.81, 2.82, 2.82, 2.82, 2.82, 2.82, 2.83, 2.83]}, "next_atom_beyond_those_A": 3.82, "Voronoi_volume_A3": 15.8, "from_the_nearest_Ir_site_A": 0.03, "Bader_charge_e": 1.68}, "emptiest_Ir_site_before_it_was_emptied": {"neighbours_A": {"Ir": [2.72, 2.72, 2.72, 2.72, 2.72, 2.72, 2.72, 2.72, 2.72, 2.72, 2.72, 2.72]}, "next_atom_beyond_those_A": 3.84, "Voronoi_volume_A3": 14.2}, "nearest_atom_to_that_site_now_A": 2.6, "Th_to_that_A": 4.68, "over_the_lowest_form_eV": {"r²SCAN": 1.18}}], "lowest_form_over_the_lowest_state_of_Th_here_eV": {"r²SCAN": 0.45, "PBEsol": 0.73, "RPBE": 0.51}, "main_hops": [{"hop": 1, "between_forms": ["A", "A"], "atoms_that_move_A": [["Th", 1.74]], "Th_at_the_top": {"neighbours_A": {"Ir": [2.58, 2.58, 2.58, 2.58]}, "next_atom_beyond_those_A": 3.07, "Voronoi_volume_A3": 19.2, "Bader_charge_e": 1.76}, "top_over_its_two_ends_eV": {"r²SCAN": [0.26, 0.26]}, "top_over_the_lowest_form_eV": {"r²SCAN": 0.26}}, {"hop": 2, "between_forms": ["A", "B"], "atoms_that_move_A": [["Ir", 2.57]], "Ir_at_the_top": {"neighbours_A": {"Ir": [2.47, 2.48, 2.52, 2.53, 2.87, 2.9, 2.99, 3.06], "Th": [3.1]}, "next_atom_beyond_those_A": 3.52, "Voronoi_volume_A3": 17.7, "Bader_charge_e": -0.05}, "top_over_its_two_ends_eV": {"r²SCAN": [2.54, 1.36]}, "top_over_the_lowest_form_eV": {"r²SCAN": 2.54}}], "lowest_route_in_any_direction": {"hops_in_a_repeat": 7, "repeat_A": 2.72, "highest_hop": 2, "migration_barrier_eV": {"r²SCAN": 2.54, "PBEsol": 2.65, "RPBE": 2.35}}}, {"defect": "Th as an interstitial, or on a site beside an interstitial Ir atom", "not_calculated": "The learned potential put this defect's forms, and any routes that it found, over 1 eV above another's."}], "at_the_interface": [{"defect": "Th on a site", "searched": {"PET-MAD": {"starts": 66, "forms": 49}, "r²SCAN": {"forms": 1}}, "forms": [{"form": "A", "Th": {"height_A": 0.75, "neighbours_A": {"N": [2.29, 2.38, 2.48]}, "next_atom_beyond_those_A": 2.89, "Voronoi_volume_A3": 18.3, "from_the_nearest_Ir_site_A": 1.91, "Bader_charge_e": 2.33}, "host_atoms_well_off_their_sites": 1, "over_the_lowest_form_eV": {"r²SCAN": 0.0}}], "lowest_form_over_the_lowest_state_of_Th_here_eV": {"r²SCAN": 0.0, "PBEsol": 0.0, "RPBE": 0.0}}, {"defect": "Th in place of Ir, with one Ir vacancy", "searched": {"PET-MAD": {"starts": 422, "forms": 368, "paths": 340}, "r²SCAN": {"forms": 38, "paths": 18, "further_tops_looked_at": 12}}, "forms": [{"form": "A", "Th": {"height_A": 0.87, "neighbours_A": {"N": [2.28, 2.4, 2.47]}, "next_atom_beyond_those_A": 2.78, "Voronoi_volume_A3": 17.8, "from_the_nearest_Ir_site_A": 2.05, "Bader_charge_e": 2.31}, "emptiest_Ir_site_before_it_was_emptied": {"height_A": -1.27, "neighbours_A": {"Si": [2.26], "Ir": [2.55, 2.6, 2.64, 2.66, 2.67, 2.67, 2.68, 2.74, 2.85], "N": [2.89, 2.95]}, "next_atom_beyond_those_A": 3.65, "Voronoi_volume_A3": 13.4}, "nearest_atom_to_that_site_now_A": 2.06, "Th_to_that_A": 3.71, "host_atoms_well_off_their_sites": 1, "over_the_lowest_form_eV": {"r²SCAN": 0.0}}, {"form": "B", "Th": {"height_A": -0.29, "neighbours_A": {"N": [2.45, 2.64, 2.72], "Ir": [2.67, 2.83, 3.16], "Si": [3.1]}, "next_atom_beyond_those_A": 3.2, "Voronoi_volume_A3": 19.2, "from_the_nearest_Ir_site_A": 1.03, "Bader_charge_e": 2.16}, "emptiest_Ir_site_before_it_was_emptied": {"height_A": -0.94, "neighbours_A": {"N": [2.07]}, "next_atom_beyond_those_A": 2.68, "Voronoi_volume_A3": 14.2}, "nearest_atom_to_that_site_now_A": 2.01, "Th_to_that_A": 2.01, "over_the_lowest_form_eV": {"r²SCAN": 0.51}}, {"form": "C", "Th": {"height_A": -0.82, "neighbours_A": {"N": [2.2], "Ir": [2.64, 2.77, 2.82], "Si": [3.01]}, "next_atom_beyond_those_A": 3.06, "Voronoi_volume_A3": 19.2, "from_the_nearest_Ir_site_A": 0.52, "Bader_charge_e": 1.96}, "emptiest_Ir_site_before_it_was_emptied": {"height_A": -1.05, "neighbours_A": {"Si": [2.3], "Ir": [2.67, 2.69, 2.7, 2.72, 2.72, 2.73, 2.73, 2.74, 2.76]}, "next_atom_beyond_those_A": 3.22, "Voronoi_volume_A3": 14.7}, "nearest_atom_to_that_site_now_A": 2.21, "Th_to_that_A": 2.21, "over_the_lowest_form_eV": {"r²SCAN": 3.72}}], "lowest_form_over_the_lowest_state_of_Th_here_eV": {"r²SCAN": 1.1, "PBEsol": 1.03, "RPBE": 1.0}, "main_hops": [{"hop": 1, "between_forms": ["one that isn't listed", "one that isn't listed"], "atoms_that_move_A": [["Ir", 1.88]], "Ir_at_the_top": {"height_A": 0.02, "neighbours_A": {"N": [2.29, 2.3], "Ir": [2.49], "Si": [2.54]}, "next_atom_beyond_those_A": 2.85, "Voronoi_volume_A3": 18.0, "Bader_charge_e": -0.14}, "top_over_the_lowest_form_eV": {"r²SCAN": 5.11}}, {"hop": 2, "between_forms": ["C", "B"], "atoms_that_move_A": [["Ir", 3.11], ["Th", 1.72]], "Th_at_the_top": {"height_A": -0.68, "neighbours_A": {"N": [2.22], "Ir": [2.41]}, "next_atom_beyond_those_A": 2.75, "Voronoi_volume_A3": 18.1, "Bader_charge_e": 1.89}, "top_over_its_two_ends_eV": {"r²SCAN": [1.45, 4.66]}, "top_over_the_lowest_form_eV": {"r²SCAN": 5.16}}], "lowest_route_along_[-101]": {"hops_in_a_repeat": 30, "repeat_A": {"[-101]": 6.8, "[1-21]": 11.77}, "highest_hop": 2, "migration_barrier_eV": {"r²SCAN": 5.16, "PBEsol": 5.49, "RPBE": 4.58}}, "lowest_route_along_[1-21]": {"hops_in_a_repeat": 30, "repeat_A": {"[-101]": 6.8, "[1-21]": 11.77}, "highest_hop": 2, "migration_barrier_eV": {"r²SCAN": 5.16, "PBEsol": 5.49, "RPBE": 4.58}}}, {"defect": "Th as an interstitial, or on a site beside an interstitial Ir atom", "not_calculated": "The learned potential put this defect's forms, and any routes that it found, over 1 eV above another's."}], "result": {"in the perfect crystal": {"carried_in_r²SCAN_by": "Th in place of Ir, with one Ir vacancy", "activation_energy_eV": {"r²SCAN": 3.0, "PBEsol": 3.38, "RPBE": 2.86}}, "along [-101]": {"carried_in_r²SCAN_by": "Th in place of Ir, with one Ir vacancy", "activation_energy_eV": {"r²SCAN": 6.27, "PBEsol": 6.52, "RPBE": 5.58}}, "along [1-21]": {"carried_in_r²SCAN_by": "Th in place of Ir, with one Ir vacancy", "activation_energy_eV": {"r²SCAN": 6.27, "PBEsol": 6.52, "RPBE": 5.58}}, "segregation_energy_eV_negative_if_bound": {"r²SCAN": -6.0, "PBEsol": -5.78, "RPBE": -5.2}, "easiest_top_over_the_lowest_state_in_the_perfect_crystal_eV": {"r²SCAN": 0.26, "PBEsol": 0.73, "RPBE": 0.37}, "easiest_direction_less_the_perfect_crystal_eV": {"r²SCAN": 3.27, "PBEsol": 3.14, "RPBE": 2.71}, "agreement": "The methods agree on the sign. In r²SCAN, PBEsol and RPBE the activation energy is higher along the interface. They span 0.56 eV, or 17% of the largest.", "with_the_segregation_energy_counted": {"about": "That difference plus the segregation energy is the change in the activation energy of the flux of Th, while it's dilute and in equilibrium with the perfect crystal. A strongly bound one soon fills its sites, and then gains less.", "easiest_direction_less_the_perfect_crystal_eV": {"r²SCAN": -2.73, "PBEsol": -2.65, "RPBE": -2.49}, "agreement": "The methods agree on the sign. In r²SCAN, PBEsol and RPBE that flux has a lower activation energy along the interface. They span 0.24 eV, or 9% of the largest."}, "log10_rates": {"about": "The common logarithm of (kT/h) exp(−E/kT), per second, with that activation energy as E. The prefactor is assumed, and entropies and correlation are left out, so it may be off by a few powers of ten.", "at_100_C": {"easiest direction": {"r²SCAN": -71.8, "PBEsol": -75.2, "RPBE": -62.5, "spread": 12.7}, "perfect crystal": {"r²SCAN": -27.6, "PBEsol": -32.8, "RPBE": -25.7, "spread": 7.1}}, "at_400_C": {"easiest direction": {"r²SCAN": -33.8, "PBEsol": -35.7, "RPBE": -28.6, "spread": 7.1}, "perfect crystal": {"r²SCAN": -9.3, "PBEsol": -12.2, "RPBE": -8.3, "spread": 3.9}}}}, "structures": {"of": "Th in place of Ir, with one Ir vacancy, at the interface, relaxed in r²SCAN", "cell_A": [[13.5935, 0.0, 0.0], [-6.7967, 11.7723, 0.0], [-0.6622, -0.2067, 22.9038]], "interface_at_z_A": 11.45, "symbols": "Si Si Si N N N N Si Si Si N N N N Si Si Si N N N N Si Si Si N N N N Si Si Si N N N N Si Si Si N N N N Ir Ir Ir Ir Ir Ir Ir Ir Ir Ir Ir Ir Ir Ir Ir Ir Ir Ir Ir Ir Ir Ir Ir Ir Ir Si Si Si N N N N Si Si Si N N N N Si Si Si N N N N Si Si Si N N N N Si Si Si N N N N Si Si Si N N N N Si Si Si N N N N Si Si Si N N N N Si Si Si N N N N Si Si Si N N N N Si Si Si N N N N Si Si Si N N N N Si Si Si N N N N Si Si Si N N N N Si Si Si N N N N Si Si Si N N N N Si Si Si N N N N Si Si Si N N N N Ir Ir Ir Ir Ir Ir Ir Ir Ir Ir Ir Ir Ir Ir Ir Ir Ir Ir Ir Ir Ir Ir Ir Ir Ir Ir Ir Ir Ir Ir Ir Ir Ir Ir Ir Ir Ir Ir Ir Ir Ir Ir Ir Ir Ir Ir Ir Ir Ir Ir Ir Ir Ir Ir Ir Ir Ir Ir Ir Ir Ir Ir Ir Ir Ir Ir Ir Ir Ir Ir Ir Ir Ir Ir Ir Ir Ir Ir Ir Ir Ir Ir Ir Ir Ir Ir Ir Ir Ir Ir Ir Ir Ir Ir Ir Ir Ir Ir Th", "lowest_form_A": [[5.61, 6.45, 21.14], [5.18, 9.52, 21.12], [2.74, 7.61, 21.11], [4.51, 7.86, 21.19], [11.26, 1.14, 21.0], [6.98, 1.46, 20.96], [1.95, 9.21, 21.02], [-1.27, 10.36, 20.98], [5.24, 1.58, 21.0], [2.8, -0.15, 21.0], [4.52, 0.0, 20.96], [4.64, 4.96, 21.06], [0.15, 5.29, 21.01], [2.03, 1.41, 20.97], [-1.24, 2.53, 21.11], [-1.59, 5.54, 21.11], [9.57, 3.73, 21.11], [-2.28, 3.93, 21.22], [-2.25, 8.92, 20.96], [6.96, 9.41, 21.05], [8.92, 5.37, 21.01], [7.89, 1.44, 22.43], [1.34, 10.04, 22.41], [10.64, 0.28, 22.38], [8.87, -0.08, 22.37], [2.16, 6.59, 22.36], [6.79, 6.45, 22.38], [4.59, 10.53, 22.36], [1.22, 5.18, 22.38], [1.6, 2.21, 22.44], [4.23, 4.0, 22.45], [2.43, 3.82, 22.38], [-4.42, 10.78, 22.41], [-0.33, 10.41, 22.4], [4.72, 2.36, 22.41], [-5.6, 9.54, 22.44], [8.48, 6.34, 22.39], [-2.73, 8.15, 22.43], [-4.55, 8.06, 22.38], [9.01, 2.8, 22.5], [-0.15, 2.51, 22.5], [-2.12, 6.49, 22.5], [-5.7, 11.15, 1.58], [-0.18, 1.79, 1.44], [-1.62, 4.13, 1.64], [-2.97, 6.34, 1.38], [-4.31, 8.73, 1.58], [-3.0, 11.2, 1.44], [2.47, 1.74, 1.69], [0.95, 4.2, 1.37], [-0.32, 6.56, 1.46], [-1.6, 8.89, 1.68], [-0.25, 11.19, 1.43], [5.17, 1.8, 1.44], [3.69, 4.16, 1.59], [2.48, 6.6, 1.52], [1.13, 8.88, 1.57], [2.54, 11.29, 1.57], [7.84, 1.79, 1.68], [6.49, 4.16, 1.58], [5.15, 6.51, 1.66], [3.84, 8.86, 1.64], [5.26, 11.12, 1.53], [10.74, 1.87, 1.39], [9.22, 4.05, 1.47], [7.77, 6.46, 1.53], [6.52, 8.82, 1.66], [5.81, 6.32, 12.45], [5.19, 9.55, 12.4], [3.26, 6.91, 12.46], [4.8, 7.83, 12.46], [11.59, 1.08, 12.5], [6.8, 1.26, 12.53], [1.7, 9.32, 12.2], [-1.18, 10.54, 12.21], [5.21, 1.84, 12.38], [-4.13, 11.52, 12.4], [4.42, 0.15, 12.31], [4.28, 5.41, 12.66], [0.37, 5.49, 12.39], [1.77, 1.22, 12.49], [-1.21, 2.61, 12.46], [-2.58, 5.53, 12.44], [9.18, 3.64, 12.42], [-2.58, 3.74, 12.48], [-2.21, 9.01, 12.36], [6.95, 9.4, 12.36], [9.2, 5.43, 12.62], [7.92, 1.38, 13.8], [1.55, 10.21, 13.69], [10.85, 0.22, 13.77], [9.07, 0.04, 13.69], [2.2, 6.78, 13.86], [6.67, 6.32, 13.94], [4.7, 10.35, 13.86], [1.21, 5.25, 13.82], [1.47, 2.27, 13.79], [3.95, 4.17, 13.87], [2.25, 3.86, 13.77], [-4.52, 10.68, 13.88], [-0.26, 10.31, 13.77], [4.73, 2.61, 13.86], [-5.63, 9.36, 13.77], [8.4, 6.3, 13.9], [-2.88, 8.21, 13.78], [-4.59, 7.93, 13.75], [8.83, 2.88, 13.92], [-0.24, 2.65, 13.91], [-2.11, 6.54, 13.83], [5.57, 6.41, 15.32], [5.23, 9.48, 15.27], [2.74, 7.7, 15.26], [4.52, 7.85, 15.23], [11.31, 1.07, 15.26], [6.97, 1.4, 15.29], [2.0, 9.31, 15.18], [-1.25, 10.38, 15.22], [5.22, 1.66, 15.26], [-4.06, 11.61, 15.27], [4.5, 0.04, 15.2], [4.5, 5.0, 15.32], [0.19, 5.42, 15.25], [1.97, 1.44, 15.27], [-1.27, 2.53, 15.3], [-1.58, 5.58, 15.26], [9.49, 3.75, 15.3], [-2.33, 3.97, 15.23], [-2.28, 8.94, 15.25], [6.99, 9.32, 15.25], [8.85, 5.4, 15.33], [7.99, 1.44, 16.7], [1.52, 10.16, 16.66], [10.81, 0.2, 16.69], [9.04, 0.01, 16.67], [2.22, 6.85, 16.7], [6.55, 6.41, 16.76], [4.74, 10.35, 16.72], [1.19, 5.4, 16.7], [1.5, 2.33, 16.7], [4.0, 4.13, 16.75], [2.23, 3.96, 16.7], [-4.57, 10.75, 16.71], [-0.25, 10.33, 16.67], [4.74, 2.52, 16.72], [-5.61, 9.31, 16.7], [8.32, 6.25, 16.75], [-2.79, 8.06, 16.69], [-4.56, 7.88, 16.7], [9.01, 2.9, 16.74], [-0.27, 2.51, 16.74], [-2.04, 6.44, 16.71], [5.55, 6.43, 18.2], [5.22, 9.49, 18.17], [2.74, 7.68, 18.16], [4.5, 7.86, 18.18], [11.32, 1.05, 18.14], [7.0, 1.46, 18.14], [2.0, 9.29, 18.11], [-1.24, 10.35, 18.12], [5.23, 1.64, 18.14], [-4.06, 11.6, 18.14], [4.51, 0.01, 18.11], [4.52, 4.99, 18.18], [0.2, 5.41, 18.14], [1.99, 1.45, 18.14], [-1.25, 2.5, 18.18], [-1.57, 5.57, 18.17], [9.54, 3.76, 18.19], [-2.29, 3.94, 18.19], [-2.27, 8.9, 18.13], [6.99, 9.32, 18.15], [8.8, 5.37, 18.18], [8.01, 1.45, 19.57], [1.52, 10.14, 19.57], [10.82, 0.2, 19.58], [9.05, 0.0, 19.61], [2.24, 6.81, 19.6], [6.56, 6.43, 19.63], [4.73, 10.35, 19.61], [1.19, 5.38, 19.59], [1.52, 2.32, 19.58], [4.03, 4.12, 19.62], [2.25, 3.95, 19.63], [-4.56, 10.74, 19.57], [-0.24, 10.33, 19.55], [4.74, 2.5, 19.58], [-5.61, 9.32, 19.6], [8.32, 6.24, 19.61], [-2.79, 8.04, 19.57], [-4.56, 7.86, 19.63], [9.04, 2.9, 19.63], [-0.26, 2.49, 19.63], [-2.05, 6.42, 19.62], [-4.32, 10.38, 3.76], [1.08, 0.98, 3.8], [-0.26, 3.35, 3.8], [-1.61, 5.71, 3.82], [-2.96, 8.03, 3.82], [-1.62, 10.46, 3.75], [3.86, 0.97, 3.75], [2.43, 3.34, 3.83], [1.07, 5.69, 3.64], [-0.25, 8.05, 3.79], [1.1, 10.44, 3.75], [6.49, 0.97, 3.74], [5.15, 3.34, 3.75], [3.77, 5.7, 3.78], [2.43, 8.07, 3.78], [3.82, 10.43, 3.78], [9.25, 1.02, 3.83], [7.9, 3.36, 3.79], [6.53, 5.68, 3.79], [5.17, 8.06, 3.82], [6.56, 10.42, 3.79], [11.97, 1.02, 3.65], [10.62, 3.36, 3.8], [9.28, 5.68, 3.65], [7.91, 8.02, 3.77], [-2.98, 9.62, 5.98], [2.45, 0.2, 5.99], [1.08, 2.55, 5.99], [-0.24, 4.92, 5.98], [-1.6, 7.27, 6.02], [-0.26, 9.63, 6.01], [5.18, 0.2, 6.01], [3.82, 2.54, 5.98], [2.46, 4.93, 5.97], [1.12, 7.28, 6.01], [2.45, 9.64, 5.99], [7.88, 0.2, 5.97], [6.55, 2.56, 5.98], [5.16, 4.9, 5.96], [3.8, 7.28, 6.01], [5.18, 9.62, 6.01], [10.62, 0.2, 5.98], [9.27, 2.58, 6.01], [7.89, 4.93, 5.99], [6.53, 7.26, 6.0], [-5.69, 9.62, 5.98], [-0.28, 0.2, 6.02], [-1.62, 2.54, 5.98], [-2.98, 4.93, 5.99], [-4.34, 7.26, 5.98], [-1.6, 8.86, 8.24], [-2.96, 11.17, 8.17], [2.48, 1.75, 8.22], [1.12, 4.13, 8.18], [-0.23, 6.49, 8.2], [1.05, 8.86, 8.21], [-0.26, 11.18, 8.27], [5.21, 1.76, 8.18], [3.82, 4.13, 8.17], [2.44, 6.5, 8.33], [3.78, 8.84, 8.2], [2.46, 11.18, 8.22], [7.92, 1.76, 8.2], [6.55, 4.11, 8.18], [5.18, 6.45, 8.18], [6.53, 8.83, 8.2], [5.2, 11.18, 8.26], [10.65, 1.78, 8.2], [9.27, 4.14, 8.2], [7.92, 6.51, 8.24], [-4.32, 8.82, 8.23], [-5.71, 11.22, 8.21], [-0.25, 1.76, 8.24], [-1.59, 4.15, 8.17], [-2.97, 6.53, 8.26], [3.9, 0.9, 10.31], [2.49, 3.3, 10.33], [1.07, 5.58, 10.44], [2.36, 8.05, 10.59], [0.68, 10.22, 10.61], [6.72, 0.99, 10.43], [5.23, 3.26, 10.42], [3.83, 5.55, 10.47], [5.11, 7.98, 10.32], [3.89, 10.38, 10.42], [9.32, 0.98, 10.32], [7.95, 3.34, 10.45], [6.56, 5.67, 10.4], [7.84, 8.1, 10.43], [6.59, 10.43, 10.48], [11.93, 0.94, 10.47], [10.69, 3.38, 10.36], [9.21, 5.79, 10.45], [-2.96, 8.17, 10.47], [-4.36, 10.43, 10.33], [1.17, 1.04, 10.48], [-0.23, 3.3, 10.42], [-1.64, 5.79, 10.34], [-0.09, 7.72, 12.32]], "top_of_the_easiest_route_A": [[5.61, 6.45, 21.14], [5.18, 9.52, 21.12], [2.74, 7.61, 21.11], [4.51, 7.86, 21.19], [11.26, 1.14, 21.0], [6.98, 1.46, 20.96], [1.95, 9.21, 21.02], [-1.27, 10.36, 20.98], [5.24, 1.58, 21.0], [2.8, -0.15, 21.0], [4.52, 0.0, 20.96], [4.64, 4.96, 21.06], [0.15, 5.29, 21.01], [2.03, 1.41, 20.97], [-1.24, 2.53, 21.11], [-1.59, 5.54, 21.11], [9.57, 3.73, 21.11], [-2.28, 3.93, 21.22], [-2.25, 8.92, 20.96], [6.96, 9.41, 21.05], [8.92, 5.37, 21.01], [7.89, 1.44, 22.43], [1.34, 10.04, 22.41], [10.64, 0.28, 22.38], [8.87, -0.08, 22.37], [2.16, 6.59, 22.36], [6.79, 6.45, 22.38], [4.59, 10.53, 22.36], [1.22, 5.18, 22.38], [1.6, 2.21, 22.44], [4.23, 4.0, 22.45], [2.43, 3.82, 22.38], [-4.42, 10.78, 22.41], [-0.33, 10.41, 22.4], [4.72, 2.36, 22.41], [-5.6, 9.54, 22.44], [8.48, 6.34, 22.39], [-2.73, 8.15, 22.43], [-4.55, 8.06, 22.38], [9.01, 2.8, 22.5], [-0.15, 2.51, 22.5], [-2.12, 6.49, 22.5], [-5.7, 11.15, 1.58], [-0.18, 1.79, 1.44], [-1.62, 4.13, 1.64], [-2.97, 6.34, 1.38], [-4.31, 8.73, 1.58], [-3.0, 11.2, 1.44], [2.47, 1.74, 1.69], [0.95, 4.2, 1.37], [-0.32, 6.56, 1.46], [-1.6, 8.89, 1.68], [-0.25, 11.19, 1.43], [5.17, 1.8, 1.44], [3.69, 4.16, 1.59], [2.48, 6.6, 1.52], [1.13, 8.88, 1.57], [2.54, 11.29, 1.57], [7.84, 1.79, 1.68], [6.49, 4.16, 1.58], [5.15, 6.51, 1.66], [3.84, 8.86, 1.64], [5.26, 11.12, 1.53], [10.74, 1.87, 1.39], [9.22, 4.05, 1.47], [7.77, 6.46, 1.53], [6.52, 8.82, 1.66], [5.88, 6.54, 12.46], [5.15, 9.64, 12.51], [3.27, 6.9, 12.52], [4.72, 7.93, 12.52], [11.62, 1.09, 12.54], [6.98, 1.72, 12.35], [2.14, 9.66, 11.98], [-1.4, 10.47, 12.44], [5.22, 1.96, 12.36], [-4.14, 11.58, 12.46], [4.41, 0.28, 12.49], [4.41, 5.45, 12.58], [0.19, 5.43, 12.53], [1.74, 1.26, 12.5], [-1.13, 2.57, 12.5], [-1.52, 5.53, 12.5], [9.46, 3.69, 12.58], [-2.35, 3.86, 12.54], [-2.31, 8.99, 12.53], [6.87, 9.62, 12.5], [8.93, 5.27, 12.78], [8.0, 1.47, 13.8], [1.56, 10.24, 13.65], [10.84, 0.27, 13.82], [9.06, 0.08, 13.68], [2.3, 6.72, 13.93], [6.64, 6.41, 14.0], [4.63, 10.4, 13.97], [1.2, 5.34, 13.88], [1.52, 2.33, 13.82], [4.0, 4.25, 13.86], [2.28, 3.94, 13.74], [-4.52, 10.7, 13.91], [-0.22, 10.42, 13.75], [4.77, 2.68, 13.87], [-5.62, 9.35, 13.8], [8.37, 6.25, 14.02], [-2.81, 8.06, 13.85], [-4.58, 7.88, 13.77], [9.05, 2.82, 13.99], [-0.19, 2.64, 13.96], [-2.07, 6.45, 13.89], [5.56, 6.46, 15.36], [5.23, 9.51, 15.33], [2.74, 7.71, 15.28], [4.51, 7.89, 15.29], [11.33, 1.1, 15.3], [7.0, 1.47, 15.25], [1.99, 9.32, 15.14], [-1.23, 10.37, 15.24], [5.24, 1.69, 15.26], [-4.04, 11.62, 15.29], [4.53, 0.05, 15.21], [4.51, 5.04, 15.34], [0.21, 5.41, 15.32], [2.03, 1.47, 15.28], [-1.23, 2.54, 15.34], [-1.56, 5.59, 15.33], [9.55, 3.76, 15.38], [-2.28, 3.97, 15.32], [-2.26, 8.92, 15.29], [7.0, 9.33, 15.28], [8.84, 5.38, 15.44], [8.0, 1.45, 16.7], [1.53, 10.17, 16.64], [10.82, 0.22, 16.72], [9.05, 0.02, 16.66], [2.23, 6.87, 16.73], [6.55, 6.44, 16.8], [4.75, 10.37, 16.77], [1.21, 5.41, 16.74], [1.53, 2.34, 16.72], [4.02, 4.15, 16.75], [2.25, 3.97, 16.72], [-4.56, 10.76, 16.72], [-0.23, 10.34, 16.68], [4.76, 2.54, 16.71], [-5.6, 9.32, 16.72], [8.32, 6.26, 16.82], [-2.78, 8.07, 16.73], [-4.55, 7.88, 16.73], [9.04, 2.89, 16.79], [-0.24, 2.5, 16.77], [-2.04, 6.45, 16.76], [5.55, 6.45, 18.23], [5.23, 9.5, 18.2], [2.75, 7.69, 18.18], [4.51, 7.88, 18.22], [11.32, 1.06, 18.16], [7.01, 1.46, 18.13], [2.01, 9.31, 18.11], [-1.23, 10.36, 18.12], [5.24, 1.64, 18.14], [-4.05, 11.61, 18.15], [4.52, 0.02, 18.11], [4.53, 4.99, 18.2], [0.21, 5.41, 18.17], [2.02, 1.46, 18.15], [-1.24, 2.51, 18.2], [-1.56, 5.57, 18.2], [9.54, 3.76, 18.22], [-2.28, 3.95, 18.23], [-2.26, 8.91, 18.15], [7.0, 9.33, 18.17], [8.8, 5.37, 18.22], [8.01, 1.45, 19.57], [1.52, 10.15, 19.57], [10.82, 0.2, 19.59], [9.05, 0.01, 19.61], [2.25, 6.81, 19.61], [6.56, 6.44, 19.65], [4.73, 10.36, 19.63], [1.2, 5.38, 19.6], [1.52, 2.33, 19.59], [4.04, 4.12, 19.62], [2.26, 3.95, 19.64], [-4.55, 10.75, 19.58], [-0.24, 10.34, 19.56], [4.75, 2.5, 19.58], [-5.6, 9.32, 19.61], [8.32, 6.24, 19.63], [-2.78, 8.04, 19.58], [-4.56, 7.87, 19.64], [9.04, 2.9, 19.65], [-0.25, 2.49, 19.64], [-2.04, 6.42, 19.64], [-4.34, 10.38, 3.75], [1.08, 0.98, 3.8], [-0.26, 3.33, 3.78], [-1.62, 5.68, 3.78], [-2.98, 8.02, 3.79], [-1.64, 10.46, 3.74], [3.86, 0.97, 3.74], [2.42, 3.34, 3.83], [1.07, 5.68, 3.63], [-0.25, 8.04, 3.76], [1.1, 10.46, 3.72], [6.49, 0.98, 3.74], [5.14, 3.34, 3.75], [3.78, 5.7, 3.79], [2.44, 8.07, 3.77], [3.84, 10.45, 3.76], [9.29, 1.03, 3.81], [7.9, 3.36, 3.78], [6.52, 5.67, 3.77], [5.17, 8.05, 3.82], [6.56, 10.41, 3.8], [11.98, 1.02, 3.63], [10.62, 3.36, 3.8], [9.27, 5.68, 3.64], [7.91, 8.02, 3.76], [-2.99, 9.61, 5.94], [2.44, 0.2, 5.98], [1.08, 2.54, 6.01], [-0.24, 4.9, 5.97], [-1.59, 7.26, 5.92], [-0.26, 9.63, 5.92], [5.17, 0.21, 5.98], [3.8, 2.55, 5.98], [2.45, 4.92, 5.97], [1.12, 7.26, 5.95], [2.44, 9.65, 5.92], [7.9, 0.22, 5.92], [6.54, 2.57, 5.98], [5.15, 4.9, 6.0], [3.8, 7.27, 6.0], [5.17, 9.62, 6.0], [10.64, 0.2, 5.98], [9.26, 2.57, 6.0], [7.88, 4.91, 5.97], [6.5, 7.26, 5.97], [-5.7, 9.6, 6.0], [-0.28, 0.19, 6.02], [-1.63, 2.53, 5.98], [-2.99, 4.92, 5.97], [-4.38, 7.24, 5.94], [-1.63, 8.82, 8.11], [-2.98, 11.15, 8.12], [2.46, 1.73, 8.23], [1.09, 4.13, 8.2], [-0.25, 6.48, 8.1], [1.1, 8.82, 8.11], [-0.17, 11.24, 8.1], [5.19, 1.77, 8.15], [3.8, 4.13, 8.2], [2.42, 6.48, 8.34], [3.76, 8.86, 8.13], [2.49, 11.2, 8.13], [7.91, 1.79, 8.18], [6.54, 4.14, 8.22], [5.15, 6.47, 8.22], [6.53, 8.8, 8.26], [5.19, 11.13, 8.34], [10.64, 1.78, 8.22], [9.21, 4.13, 8.31], [7.86, 6.44, 8.09], [-4.33, 8.79, 8.23], [-5.71, 11.16, 8.25], [-0.27, 1.72, 8.26], [-1.63, 4.12, 8.15], [-2.98, 6.48, 8.08], [-0.27, 8.02, 10.26], [-1.42, 10.45, 10.16], [3.91, 0.9, 10.37], [2.44, 3.3, 10.34], [1.01, 5.6, 10.58], [2.23, 7.96, 10.72], [1.18, 10.36, 10.33], [6.69, 0.9, 10.36], [5.17, 3.26, 10.34], [3.77, 5.55, 10.46], [4.79, 8.09, 10.33], [3.76, 10.42, 10.7], [9.3, 0.97, 10.32], [7.9, 3.13, 10.76], [7.0, 7.18, 10.48], [6.68, 10.21, 10.52], [11.93, 0.89, 10.5], [10.67, 3.38, 10.42], [-2.78, 8.37, 10.64], [-4.3, 10.44, 10.35], [1.16, 1.02, 10.5], [-0.26, 3.26, 10.4], [-1.64, 5.79, 10.23], [9.17, 6.17, 10.77]]}, "notes_on_the_results": {"doubts": ["For Th in place of Ir, with one Ir vacancy, at the interface: the host can rebuild around it into a structure that is 0.39 eV lower in r²SCAN, at the relaxations' settings. That was set aside, so its forms here are only metastable, and a route through rebuilt ones might have a lower top."]}, "run_times": ["search for forms and paths on the learned potential PET-MAD, 22 runs (107 to 293 atoms): 2 to 3,549 s each on 8 vCPUs (AMD EPYC, AMD EPYC 9755, Intel Xeon).", "search for forms and paths on the learned potential PET-MAD, 3 runs (292 to 294 atoms): 65 to 26,627 s each on 16 vCPUs (AMD EPYC, AMD EPYC 9755, Intel Xeon).", "force constants on the learned potential PET-MAD, from which DFT's optimiser starts, 21 runs (292 to 293 atoms): 115 to 900 s each on 8 vCPUs (AMD EPYC, AMD EPYC 9755, Intel Xeon).", "r²SCAN relaxations of forms, paths and saddles in the DFT code, 23 runs (292 to 293 atoms): 26 to 297 s each on one H100.", "r²SCAN single point, with a search for lower electronic states, in the DFT code, 6 runs (292 to 293 atoms): 109 to 147 s each on one H100.", "PBEsol stresses of the perfect crystal, for its lattice, in the DFT code (1 atoms): 5 s on 16 vCPUs (AMD EPYC).", "PBEsol single point, with a search for lower electronic states, in the DFT code, 5 runs (108 to 293 atoms): 28 to 64 s each on one H100.", "RPBE stresses of the perfect crystal, for its lattice, in the DFT code (1 atoms): 5 s on 16 vCPUs (AMD EPYC).", "RPBE single point, with a search for lower electronic states, in the DFT code, 5 runs (108 to 293 atoms): 30 to 69 s each on one H100.", "r²SCAN single point, with a search for lower electronic states, in the DFT code, 2 runs (108 to 293 atoms): 49 to 99 s each on one H200.", "PBEsol single point, with a search for lower electronic states, in the DFT code, 2 runs (108 to 293 atoms): 20 to 51 s each on one H200.", "RPBE single point, with a search for lower electronic states, in the DFT code, 2 runs (108 to 293 atoms): 27 to 45 s each on one H200.", "r²SCAN relaxations of forms, paths and saddles in the DFT code, 5 runs (107 to 108 atoms): 714 to 2,849 s each on 8 vCPUs (Intel Xeon).", "r²SCAN single point, with a search for lower electronic states, in the DFT code, 5 runs (107 to 108 atoms): 349 to 756 s each on 16 vCPUs (AMD EPYC, Intel Xeon, Intel Xeon 6975P-C).", "PBEsol single point, with a search for lower electronic states, in the DFT code, 2 runs (107 atoms): 165 to 234 s each on 16 vCPUs (AMD EPYC).", "RPBE single point, with a search for lower electronic states, in the DFT code, 2 runs (107 atoms): 187 to 243 s each on 16 vCPUs (AMD EPYC)."]}